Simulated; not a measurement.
{"formula": "KNa2P3O9", "space_group": "P-1", "property": "refractive index and optical absorption", "method": {"name": "r²SCAN by independent particles, moved to HSE06's gap, without excitons, local fields, phonons or spin–orbit coupling", "program": "dft", "known_error": "In our tests on 54 crystals with direct gaps over 1.2 eV, it missed the refractive index measured below the gap by 3% on average, while Abbe numbers were about a quarter too high, and absorption near the edge was often only half the measured."}, "notes": ["The onsets share the error of HSE06's gap. In our tests on 19 crystals other than halides to which it gave over 6 eV, HSE06 missed the measured gap, mostly an edge of absorption, by 0.65 eV on average, and was usually too narrow.", "The remaining notes are on the crystal's structure and ground state.", "The gap in r²SCAN is typically 20 to 30% too narrow, by our tests."], "values": {"refractive_index_at_long_wavelengths": 1.54, "electronic_permittivity": 2.37, "refractive_index_at_589_nm": 1.55, "refractive_index_at_589_nm_by_polarisation": {"at 39° from c": 1.54, "at 54° from a": 1.54, "at 38° from a": 1.56}, "birefringence_at_long_wavelengths": 0.023, "birefringence_at_589_nm": 0.024, "abbe_number": 82, "onset_of_direct_absorption_at_1_per_μm_eV": 8.06, "onset_above_band_gap_eV": 0.9, "onset_of_direct_absorption_at_10_per_μm_eV": 9.07, "direct_absorption_at_589_nm_per_μm": 0, "efficiency_of_an_ideal_solar_cell_0.5_μm_thick_by_direct_absorption_percent": 0.0}, "structure": {"cell": {"a": 6.728, "b": 6.878, "c": 9.449, "alpha": 86.91, "beta": 70.04, "gamma": 75.55}, "sites": [["K", "2i", 0.1588, 0.4648, 0.1628], ["Na", "2i", 0.2274, 0.9273, 0.8294], ["Na", "2i", 0.2851, 0.2166, 0.4869], ["P", "2i", 0.237, 0.7448, 0.4763], ["P", "2i", 0.2931, 0.9547, 0.1942], ["P", "2i", 0.3746, 0.3877, 0.7811], ["O", "2i", 0.0623, 0.6496, 0.5671], ["O", "2i", 0.1492, 0.8723, 0.3503], ["O", "2i", 0.1576, 0.0042, 0.0963], ["O", "2i", 0.248, 0.2659, 0.7386], ["O", "2i", 0.2583, 0.5785, 0.8697], ["O", "2i", 0.3326, 0.867, 0.548], ["O", "2i", 0.3943, 0.1067, 0.2294], ["O", "2i", 0.4317, 0.5682, 0.3662], ["O", "2i", 0.479, 0.7483, 0.1264]], "relaxed_in": "r²SCAN", "starting_structure": "a measured one from the Crystallography Open Database"}, "ground_state": {"method": "r²SCAN", "program": "dft", "energy_above_hull_meV_per_atom": 1, "magnetic_order": "none"}, "notes_on_the_results": {"notes": ["Every transition is moved up by 1.13 eV, which makes the least direct gap 7.18 eV, as in HSE06. The band gap in HSE06 is 7.16 eV, and without phonons nothing is absorbed between the two.", "The transition across r²SCAN's least direct gap, at Γ, is weak: its Kane energy 2|p|²/m is 0.08 eV, as a mean over polarisations. The first transition at that point whose mean Kane energy is 1 eV or more lies 1.09 eV higher.", "Direct absorption that is under 1 per μm, but can still matter in a thick piece, begins at the least direct gap of 7.18 eV.", "Some polarisation reaches 1 per μm at 7.69 eV, and at 8.25 eV all of them do, a spread of 0.55 eV. The first polarisation lies at 35° from b and the last at 36° from c, 90° apart.", "Up to 14 eV, the mean ε₂, smoothed, has a peak of 3.2 at 10.8 eV."]}, "run_times": {"this_property": ["HSE06 single point with band energies (30 atoms, 18 k-points, bands at 8 k-points): 39 s on 16 vCPUs (AMD EPYC).", "r²SCAN single point with independent-particle optics, 2 runs (30 atoms, 48 k-points): 21 s (1 k-point for the optics, 60 empty bands) and 4.8 min (93 empty bands) on 16 vCPUs (AMD EPYC).", "Together these used 94 vCPU-minutes."]}}